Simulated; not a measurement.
{"formula": "BaLaAgS3", "space_group": "C2/m", "property": "band gap", "method": {"name": "HSE06, without phonons or spin–orbit coupling, but for the values that name the coupling", "program": "dft", "known_error": "In our tests on 80 compounds of Cu or Ag, HSE06 missed the measured gap by 0.35 eV on average, and was usually too narrow."}, "notes": ["Coordinates of k are in the reciprocal axes of the conventional cell."], "caution": "The crystal's structure or ground state is in some doubt; see the notes after the results.", "structure": {"cell": {"a": 18.021, "b": 4.197, "c": 8.59, "beta": 103.97}, "sites": [["Ag", "4i", 0.0199, 0, 0.7086], ["Ba", "4i", 0.3678, 0, 0.9305], ["La", "4i", 0.3367, 0, 0.4135], ["S", "2a", 0, 0, 0], ["S", "2d", 0, 0.5, 0.5], ["S", "4i", 0.1717, 0, 0.3603], ["S", "4i", 0.1756, 0, 0.8189]], "relaxed_in": "r²SCAN+rVV10", "starting_structure": "a calculated one from the Open Quantum Materials Database"}, "values": {"band_gap_eV": 2.03, "gap_type": "indirect, but nearly direct", "valence_top_at": "Γ", "conduction_bottom_at": "zone-boundary point k = (1, 0, 0)", "least_direct_gap_eV": 2.05, "least_direct_gap_at": "zone-boundary point k = (1, 0, 0)", "band_gap_with_spin_orbit_eV": 2.01}, "ground_state": {"method": "r²SCAN+rVV10", "program": "dft", "energy_above_hull_meV_per_atom": 37, "band_gap_eV": 1.44, "magnetic_order": "none"}, "notes_on_the_results": {"notes": ["The gap with spin–orbit coupling is HSE06's, less the 0.02 eV that the coupling takes from the gap in r²SCAN on this structure.", "The remaining notes are on the crystal's structure and ground state.", "The crystal lies 37 meV per atom above another structure of this formula, one from OQMD in space group Pnma."]}, "run_times": {"this_property": ["HSE06 single point with band energies (12 atoms, 80 k-points, bands at 4 k-points): 33 s on 32 vCPUs (AMD EPYC).", "r²SCAN single point, 2 runs (12 atoms): 10 s (36 k-points) and 19 s (135 k-points) on 4 vCPUs (AMD EPYC).", "r²SCAN single point with band energies (12 atoms, 36 k-points, bands at 65 k-points): 10 s on 16 vCPUs (AMD EPYC).", "r²SCAN single point with band energies (12 atoms, 36 k-points, bands at 11 k-points): 12 s on 4 vCPUs (AMD EPYC).", "r²SCAN+SOC single point with band energies (12 atoms, 36 k-points, with a search for the band edges over many further k-points): 17 s on 16 vCPUs (AMD EPYC).", "Together these used 28 vCPU-minutes.", "Of these, the runs added for a study of the band edges with spin–orbit coupling (methods run: r²SCAN, r²SCAN+SOC) used 9.9 vCPU-minutes.", "A calculation may also rest on runs that weren't added for it."]}}